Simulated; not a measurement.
{"formula": "LaSn3", "space_group": "Pm-3m", "property": "electron–phonon coupling and superconductivity", "method": {"name": "Harmonic phonons and their coupling to the electrons by linear response in r²SCAN, without spin–orbit coupling, and then the isotropic Eliashberg equations, with an assumed μ* of 0.13, the conventional value (arXiv:cond-mat/9604124), which we take at the phonons' root mean square energy", "program": "dft", "known_error": "In our tests on 39 superconductors it gave 0.3 to 5.5 times the measured transition temperature, and typically 1.3 times, on 20 its λ was typically 1.5 times the value inferred from experiment, and a few metals that hardly superconduct, or don't, got transitions of up to 12 K."}, "notes": ["The mesh of phonons stands for a supercell 14 Å wide. The electrons' smearing of 0.4 eV, with which the phonons were calculated, can hide a weak charge-density wave. For the sums over the Fermi surface, the phonons and their coupling were interpolated onto a much denser mesh.", "Our own script gets the gap at 0 K, which is Δ and not 2Δ, from the isotropic transition by Mitrović's fit, the coherence length from that gap, and the penetration depth from λ and the plasma energy, as means over directions for a crystal without defects.", "The remaining notes are on the crystal's structure and ground state.", "r²SCAN puts grey tin, the reference for Sn, about 0.1 eV per atom too far below white tin, the metal (against the real difference in Mehl et al., arXiv:2010.07168). So a metal's formation energy can be about 0.1 eV too high for each Sn atom, as our fit to measured intermetallics also finds, with a wide scatter. That changes its energy above the hull only where elemental Sn is a competing phase."], "caution": "Some of these results are doubtful; see the notes after them.", "values": {"electron_phonon_coupling_lambda": 1.11, "lambda_by_the_element_that_moves": {"La": 0.25, "Sn": 0.86}, "three_lowest_branches_share_of_lambda_percent": 42, "most_strongly_coupled_share_of_the_zone_that_gives_half_of_lambda_percent": 46, "superconducting_temperature_K": 6.4, "superconducting_temperature_at_other_mu_star_K": {"0.10": 7.5, "0.16": 5.4}, "superconducting_temperature_anisotropic_K": 6.5, "superconducting_temperature_by_mcmillans_formula_K": 6.4, "superconducting_temperature_by_allen_and_dynes_formula_K": 6.8, "superconducting_gap_meV": 1.1, "gap_spread_percent": 23, "london_penetration_depth_nm": 40, "coherence_length_nm": 83, "sommerfeld_coefficient_with_phonon_enhancement_mJ_per_K2_per_mol_of_formula_units": 13, "states_of_both_spins_at_fermi_level_per_eV_per_atom": 0.65, "plasma_energy_eV": 7.2, "root_mean_square_fermi_speed_1e6_m_per_s": 0.92, "coupling_weighted_logarithmic_mean_phonon_energy_meV": 7.7, "coupling_weighted_root_mean_square_phonon_energy_meV": 9.2, "lambda_times_mean_square_phonon_energy_meV2": 94, "phonon_energy_below_which_half_of_lambda_lies_meV": 7.2, "highest_phonon_energy_meV": 18}, "measured": ["The measured electron–phonon coupling is 0.8 (quoted by Bittar et al., arXiv:1107.2587, 2011).", "The measured superconducting critical temperature is about 6.4 K (quoted by Bittar et al., arXiv:1107.2587, 2011).", "The measured Sommerfeld coefficient is 11.7 mJ/K² per mole of formula units (quoted by Bittar et al., arXiv:1107.2587, 2011).", "The coupling isn't measured directly. It is fitted to a tunnelling spectrum, or worked out from the critical temperature with an assumed Coulomb repulsion.", "A measured coefficient includes the enhancement of the electrons' mass by phonons and by spin fluctuations.", "Measured: Sommerfeld coefficient 2.75 mJ/(K²·mol of atoms) (AuCu3 type).", "Measured: Sommerfeld coefficient 2.9 mJ/(K²·mol of atoms).", "Measured: electron–phonon coupling constant 0.8 (by McMillan's formula, experimental value quoted from Toxen et al.).", "Measured: superconducting temperature 6 K (approximate value).", "Measured: superconducting temperature 6.55 K (AuCu3 type)."], "structure": {"cell": {"a": 4.801}, "sites": [["La", "1a", 0, 0, 0], ["Sn", "3c", 0, 0.5, 0.5]], "relaxed_in": "r²SCAN", "starting_structure": "a measured one from the Crystallography Open Database"}, "ground_state": {"method": "r²SCAN", "program": "dft", "energy_above_hull_meV_per_atom": 3, "magnetic_order": "none"}, "notes_on_the_results": {"notes": ["The anisotropic transition temperature is from equations that let the gap vary over the Fermi surface, and follow the density of states away from the Fermi level. At a quarter of that temperature, the middle 90% of the states at the Fermi level have gaps of 0.97 to 1.22 meV, a spread of 23% of their mean.", "With an eighth of the points on the mesh for the Fermi surface, λ comes out 2% lower, and the transition 0.2 K lower. The full mesh's density of states is within 3% of the converged one. The phonons' own mesh wasn't refined. The phonons were calculated directly at none of the wavevectors that would double the primitive cell, so an instability there could be missed."]}, "run_times": {"this_property": ["r²SCAN single point (4 atoms, 5×5×5 k-mesh): 6 s on 4 vCPUs (AMD EPYC).", "r²SCAN relaxation, 2 runs (4 atoms, 4 steps): 13 s (2,048 k-points) and 17 s (500 k-points) on 4 vCPUs (AMD EPYC).", "r²SCAN DFPT electron–phonon coupling with its ground state, Boltzmann resistivity and Eliashberg equations (4 atoms, 9×9×9 k-mesh, 3×3×3 q-mesh, 20×20×20 fine k- and q-mesh): 20 min on 16 vCPUs (AMD EPYC).", "Together these used 5.4 vCPU-hours."]}}